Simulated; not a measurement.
{"formula": "LaPd2In3", "space_group": "P6/mmm", "property": "optical response and colour of a metal", "method": {"name": "r²SCAN", "program": "dft", "known_error": "In our tests on 21 metals, its reflectance near 633 nm missed the measured one by 4 percentage points in the median, but by 19 to 28 in copper, TiN and AuAl₂, and in an earlier test by 38 in VN."}, "notes": ["The spectrum is that of independent particles, without local fields or spin–orbit coupling. The free electrons' damping isn't calculated, but taken as 0.1 eV. The transitions between bands are smeared by 0.1 eV, and their lifetimes, which would smooth peaks and dips, are left out.", "A reflectance is a flat surface's at normal incidence, and the colour is that of its mirror reflection in daylight. They and ε are means over polarisations. The film is free-standing and has that mean ε, and the sunlight is AM1.5G. The sphere is far smaller than the wavelength, and a value for a range is a mean over photon energy. The dip is the lowest clear local minimum from 390 to 750 nm, and its place is only rough.", "r²SCAN misplaces the f levels of La, so the transitions from or to them are unreliable.", "The lowest plasmon is taken as the first energy at which ε₁ rises through zero with an ε₂ under 2, or under 5 if that zero is sharp. The strongest peak of energy loss can lie far higher. Over 8 eV ε₁ often grazes zero, so the plasmon can be many eV wide, and another zero could have counted. Its energy hasn't been tested against measurement."], "values": {"unscreened_plasma_energy_of_free_electrons_eV": 5.58, "least_unscreened_plasma_energy_over_polarisations_eV": 5.18, "polarisation_of_plasmon_and_onset": "across c", "lowest_plasmon_eV": 11.56, "interband_onset_eV": null, "reflectance_percent": {"450 nm": 43, "550 nm": 44, "633 nm": 61, "650 nm": 62}, "permittivity_at_633_nm": {"ε1": -7.6, "ε2": 12}, "dip_in_reflectance": {"wavelength_nm": 500, "reflectance_percent": 39}, "interband_ε2": {"0.5 eV": 15, "0.75 eV": 12, "1 eV": 14, "1.25 eV": 13, "1.5 eV": 21, "2 eV": 11, "3 eV": 12, "5 eV": 8.2}, "plasmonic_quality_−ε1/ε2_at_633_nm": 0.61, "colour_CIELAB": {"L*": 74, "a*": 11, "b*": 5, "C*": 12}, "sunlight_absorbed_by_an_opaque_piece_percent": 41, "daylight_through_a_10_nm_film_percent": 40, "width_of_hyperbolic_range_eV": 0.0, "absorption_of_a_small_sphere_in_water_um2_per_um3": {"400 to 700 nm": 21, "700 to 1350 nm": 7.1}, "mean_interband_ε2_from_800_to_2500_nm": 14}, "structure": {"cell": {"a": 5.852, "c": 4.48}, "sites": [["La", "1a", 0, 0, 0], ["Pd", "2c", "1/3", "2/3", 0], ["In", "3g", 0.5, 0, 0.5]], "relaxed_in": "r²SCAN", "starting_structure": "a calculated one from the Alexandria database"}, "ground_state": {"method": "r²SCAN", "program": "dft", "energy_above_hull_meV_per_atom": 35, "magnetic_order": "none"}, "notes_on_the_results": {"notes": ["The free electrons' plasma energy is 5.58 eV (5.8 across c and 5.2 along c). The plasmon is given for light polarised across c, where the crystal conducts best. That polarisation's ε₁ first rises through zero at 2.34 eV, but with an ε₂ of 9.8 that is too damped to count as a plasmon. The lowest zero that is sharp, or has little loss, is the plasmon at 11.56 eV.", "Up to 8 eV, the mean ε₂ of the transitions between bands has local peaks of 22 at 1.6 eV and 12 at 2.9 eV. For light polarised across c, the ε₂ of the transitions between bands is already over 1 at 0.3 eV, the lowest energy that is looked at, so no onset is given. A clear window, in which it stays under 1 just above the plasmon, is looked for only where the plasmon lies under 5 eV.", "Between 0.5 and 5 eV, a small sphere of it in water absorbs with its most prominent peak at 2.16 eV, where its cross-section for each volume is 24 μm² per μm³ and ε is −2.2 + 9.3i for the polarisation that absorbs most. By 5 eV that cross-section has risen further, to 68. The sphere's plasmon needs ε₁ near −3.5 and a small ε₂.", "From 3.23 eV to 3.62 eV, ε₁ is negative for one polarisation and positive for another, and that is the widest of several such stretches. But to count as hyperbolic it has to be larger in size than ε₂ in both, and no such range is 0.05 eV wide. Within that stretch it comes nearest at 3.30 eV, where ε is −0.69 + 10i across c and 0.64 + 9.7i along c."]}, "run_times": {"this_property": ["r²SCAN single point with independent-particle optics (6 atoms, 640 k-points, 105 bands, k·p interpolation between the k-points): 64 s on 4 vCPUs (AMD EPYC)."]}}